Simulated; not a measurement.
{"formula": "AgMg2AlSe4", "space_group": "I-42m", "property": "refractive index and optical absorption", "method": {"name": "r²SCAN+rVV10 by independent particles, moved to HSE06's gap, without excitons, local fields, phonons or spin–orbit coupling", "program": "dft", "known_error": "In our tests on 54 crystals with direct gaps over 1.2 eV, it missed the refractive index measured below the gap by 3% on average, while Abbe numbers were about a quarter too high, and absorption near the edge was often only half the measured."}, "notes": ["The onsets share the error of HSE06's gap. In our tests on 80 compounds of Cu or Ag, HSE06 missed the measured gap by 0.35 eV on average, and was usually too narrow.", "The remaining notes are on the crystal's structure and ground state.", "r²SCAN+rVV10 puts Cu's and Ag's filled d levels too high, so such a compound's gap is typically 0.6 to 1.1 eV too narrow, and can close."], "values": {"refractive_index_at_long_wavelengths": 2.25, "electronic_permittivity": 5.05, "refractive_index_at_589_nm": 2.36, "refractive_index_at_589_nm_by_polarisation": {"across c": 2.38, "along c": 2.33}, "birefringence_at_long_wavelengths": 0.039, "birefringence_at_589_nm": 0.046, "abbe_number": 14, "onset_of_direct_absorption_at_1_per_μm_eV": 3.08, "onset_above_band_gap_eV": 0.17, "onset_of_direct_absorption_at_10_per_μm_eV": 4.16, "direct_absorption_at_589_nm_per_μm": 0, "efficiency_of_an_ideal_solar_cell_0.5_μm_thick_by_direct_absorption_percent": 4.0}, "structure": {"cell": {"a": 5.971, "c": 11.289}, "sites": [["Ag", "2a", 0, 0, 0], ["Mg", "4d", 0, 0.5, 0.25], ["Al", "2b", 0, 0, 0.5], ["Se", "8i", 0.2305, 0.2305, 0.3775]], "relaxed_in": "r²SCAN+rVV10", "starting_structure": "a calculated one from the Alexandria database"}, "ground_state": {"method": "r²SCAN+rVV10", "program": "dft", "energy_above_hull_meV_per_atom": 10, "magnetic_order": "none"}, "notes_on_the_results": {"notes": ["Every transition is moved up by 0.50 eV, which makes the least direct gap 2.95 eV, as in HSE06. The band gap in HSE06 is 2.91 eV, and without phonons nothing is absorbed between the two.", "The transition across r²SCAN+rVV10's least direct gap, at Γ, is allowed: its Kane energy 2|p|²/m is 2.8 eV, as a mean over polarisations (0.00 across c and 8.5 along c). Another strong transition lies only 0.15 eV higher, and isn't counted.", "Some polarisation reaches 1 per μm at 2.97 eV, and at 3.11 eV all of them do, a spread of 0.14 eV. By axis, it is first reached at 3.11 eV across c and 2.97 eV along c.", "Up to 10 eV, the mean ε₂, smoothed, has a peak of 9.4 at 7.6 eV.", "Sunlight (AM1.5G) offers 2.4 mA/cm² above the band gap of 2.91 eV, of which a film 500 nm thick on a mirror, with no reflection at its front, absorbs 1.7. With only the radiative loss of a perfect absorber with that gap, a film's efficiency would be 4.0%."]}, "run_times": {"this_property": ["HSE06 single point with band energies (8 atoms, 75 k-points, bands at 1 k-point): 39 s on 16 vCPUs (Intel Xeon).", "r²SCAN+rVV10 single point with independent-particle optics, 2 runs (8 atoms, 75 k-points): 15 s (1 k-point for the optics, 15 empty bands) and 98 s (38 empty bands) on 4 vCPUs (AMD EPYC).", "Together these used 18 vCPU-minutes."]}}